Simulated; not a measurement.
{"material": "amorphous Al₃O₃N", "defect": "C in place of Al", "method": "These results are calculated by density functional theory, in the hybrid HSE06 unless a key names another functional. The film is modelled by 6 periodic cells, with no surface, which were chosen from 12 for a low energy and a wide gap. First the learned potential PET-MAD-S 1.6 quenched them from the melt at about 60 K/ps, with springs to keep hot anions from pairing. r²SCAN then aged each by keeping whichever of over 100 local disturbances lowered it, and r²SCAN+rVV10 relaxed it to zero stress. Plain r²SCAN then relaxed its atoms once more. Each site is a random Al atom of a cell. The film only relaxes about the defect, and isn't melted or annealed with it, so an impurity that was there during growth may be bonded otherwise. Our plane-wave PAW DFT code relaxed each charge at fixed volume and spin, first in r²SCAN (500 eV) from distorted starts and from the neighbouring charges' structures, and then in HSE06 (450 eV) from the best of those, at the k-point (¼, ¼, ¼), with Γ too for the band edges. Spin–orbit coupling and zero-point motion are left out. Charged cells have Kumagai and Oba's correction, and vertical levels that of Gake et al., both in our own code, with the film's dielectric constants from perturbation theory in r²SCAN, at Γ in one to three of its cells.", "known_error": "In our tests, mostly on vacancies, H and main-group guests in oxides and nitrides, a site's thermodynamic level in HSE06 moved by 0.05 eV in VASP at the same structures (root mean square), by 0.2 in a cell four times as large, and by 0.2 with 60% more starts, which moved a mean of six sites by 0.1. Most hardly moved, and a few by 1 eV or more. Those starts moved HSE06's vertical levels by 0.4 eV, and formation energies in both HSE06 and r²SCAN by 0.2, apart from two sites in Si₃N₄. Where we compared them, HSE06's gaps of such cells lay from about 1.5 eV under measured ones (SiO₂ and AlN) to about 1 over (Nb₂O₅), so whether a level near an edge is in a real film's gap isn't settled.", "check_against_measurements": "We found no measured level of an identified defect in an amorphous nitride. In HSE06, eleven vertical levels in amorphous oxides were 0.9 eV from measured absorption, photoemission and detrapping energies (root mean square), which misses our bar of 0.6, though an absorption also has the attraction that these leave out. The error in a change was 1.2 eV, against 2.1 for predicting none. HSE06's thermodynamic levels in two silicate glasses failed against redox potentials in melts: under 80% of pairs were in order, and changes were worse than predicting none. A melt compensates each charge and these cells don't, and the errors follow the defect's charge, by about 1 eV for each unit.", "definitions": "A level is the Fermi level at which two relaxed charges are equal in energy, whatever barrier lies between them. A vertical level keeps the atoms of its first charge, and has no attraction between electron and hole. Each method's edges are its own highest filled and lowest empty levels of the same cell with nothing added. They can be tail states, and they and the film's own traps can lie on the miscoordinated atoms that a fast quench leaves. U is the level at which a charge gains an electron less that at which it loses one. It is given only at sites where every carrier is on or beside the defect, and the spin on the C changes in both steps with no bond between anions made or broken, so its mean needn't be the difference of the mean levels. A carrier counts as spread if under about half of it lies in a sphere of 15 atoms' volume. So small a cell can't hold a shallow, hydrogen-like state. A state with no unpaired electron is spin-restricted. Each method has its own state of each charge, which is the lowest that it found, except that one with a spread carrier has to be 0.7 eV lower to count, and one with a carrier trapped elsewhere 0.5 eV. Charges that weren't tried can be lower, as the film itself can trap further carriers. A bond is any contact within 0.45 Å of the covalent radii's sum that no third atom bridges at over 80°. Formation energies have the Fermi level at the method's own valence edge, and exchange atoms with graphite and fcc Al. They leave out what the glass itself gained, where undoing the defect shows a gain. If the C held all the change, its formal valence would be the charge plus 3. An atom's spin or share is that in its Voronoi cell.", "charges_tried": ["+1", "0", "−1"], "site": "3 of 6", "place_angstrom": [10.03, 10.27, 1.04], "bonds_of_the_Al_that_was_there_in_r2scan": "O at 1.77, N at 1.92, N at 1.93, N at 2.04 Å", "the_host_cells_atoms_by_number_of_bonds_in_r2scan": {"Al": {"4": 30, "5": 18}, "N": {"4": 16}, "O": {"2": 2, "3": 42, "4": 4}}, "structure_before_relaxing_made_from_the_r2scan_host": {"lattice_angstrom": [[10.847, -0.147, 0.051], [-0.147, 10.408, 0.004], [0.052, 0.003, 10.588]], "positions_angstrom": {"Al1": [5.86, 2.33, 2.82], "Al2": [1.14, 2.17, 2.41], "Al3": [4.69, 9.88, 2.21], "Al4": [3.04, 9.25, 5.79], "Al5": [9.18, 1.27, 5.56], "Al6": [9.52, 7.9, 7.76], "Al7": [4.68, 2.75, 0.03], "Al8": [5.92, 0.43, 5.23], "Al9": [10.06, 4.05, 5.0], "Al10": [2.42, 0.37, 0.4], "Al11": [1.99, 4.56, 0.81], "Al12": [1.47, 9.47, 2.86], "Al13": [9.42, 0.14, 8.49], "Al14": [7.47, 4.76, 3.58], "Al15": [8.58, 6.96, 5.3], "Al16": [4.9, 5.18, 2.05], "Al17": [6.89, 4.05, 8.96], "Al18": [5.64, 7.98, 4.81], "Al19": [2.44, 7.37, 8.73], "Al20": [6.34, 5.87, 6.72], "Al21": [0.89, 0.47, 5.05], "Al22": [10.2, 4.46, 2.13], "Al23": [5.68, 1.52, 8.08], "Al24": [4.37, 9.82, 9.83], "Al25": [8.96, 5.16, 7.71], "Al26": [10.89, 2.48, 7.29], "Al27": [6.15, 7.39, 1.9], "Al28": [7.28, 9.1, 10.59], "Al29": [8.81, 2.18, 2.23], "Al30": [2.03, 5.33, 3.52], "Al31": [9.88, 5.41, 10.22], "Al32": [7.65, 1.55, 0.05], "Al33": [7.11, 3.13, 5.82], "Al34": [10.86, 2.39, 10.4], "Al35": [1.05, 7.64, 5.66], "Al36": [4.49, 4.1, 4.77], "Al37": [3.51, 6.43, 6.39], "Al38": [8.67, 9.84, 3.88], "Al39": [9.2, 7.65, 2.17], "Al40": [1.35, 4.98, 6.85], "Al41": [6.47, 8.73, 7.71], "Al42": [3.14, 1.87, 6.47], "Al43": [3.14, 7.53, 0.86], "Al44": [1.42, 9.88, 8.01], "Al45": [0.61, 7.22, 1.1], "Al46": [3.24, 3.97, 8.44], "Al47": [5.34, 6.79, 9.55], "N48": [9.84, 6.17, 1.33], "N49": [2.04, 6.25, 1.81], "N50": [10.41, 4.31, 6.87], "N51": [2.11, 8.34, 7.2], "N52": [4.8, 6.65, 0.9], "N53": [2.94, 9.36, 1.62], "N54": [2.71, 5.7, 8.02], "N55": [0.28, 4.31, 0.18], "N56": [7.26, 4.31, 7.17], "N57": [1.93, 5.99, 5.39], "N58": [0.84, 1.2, 0.79], "N59": [6.37, 2.37, 9.6], "N60": [6.18, 3.52, 4.22], "N61": [-0.07, 8.85, 1.8], "N62": [8.71, -0.05, 10.26], "N63": [1.57, 9.09, 4.64], "O64": [4.05, 1.11, 0.27], "O65": [1.88, 3.29, 7.37], "O66": [5.08, 3.45, 1.61], "O67": [7.68, 0.53, 4.61], "O68": [6.18, 9.21, 5.92], "O69": [4.01, 10.74, 5.91], "O70": [8.46, 3.96, 2.39], "O71": [9.21, 0.36, 2.44], "O72": [1.53, 0.82, 3.41], "O73": [4.01, 7.81, 5.34], "O74": [1.78, 0.65, 6.67], "O75": [6.71, 6.66, 5.12], "O76": [5.5, 5.04, 9.3], "O77": [10.02, 6.49, 8.78], "O78": [7.69, 8.11, 1.38], "O79": [3.37, 2.87, 5.1], "O80": [7.11, 1.71, 1.76], "O81": [9.13, 1.43, 7.29], "O82": [5.59, 9.62, 0.63], "O83": [3.95, 8.03, 9.59], "O84": [6.5, 5.83, 2.6], "O85": [10.93, 1.62, 8.85], "O86": [5.53, 8.53, 3.12], "O87": [6.33, 1.68, 6.46], "O88": [3.89, 5.17, 3.5], "O89": [9.89, 10.2, 5.06], "O90": [8.23, 9.2, 7.74], "O91": [0.24, 4.96, 3.65], "O92": [4.14, 2.42, 7.94], "O93": [1.62, 7.53, 10.26], "O94": [5.42, 7.16, 7.59], "O95": [10.42, 2.67, 2.74], "O96": [10.18, 7.5, 6.08], "O97": [-0.25, 9.47, 8.3], "O98": [6.72, 7.94, 9.44], "O99": [3.24, 3.76, 10.23], "O100": [8.67, 2.87, 5.01], "O101": [8.14, 6.7, 7.09], "O102": [2.55, 10.19, 9.34], "O103": [8.51, 4.61, 9.43], "O104": [8.79, 5.36, 4.62], "O105": [0.13, 2.18, 5.47], "O106": [5.47, 10.18, 8.47], "O107": [4.74, 5.15, 6.16], "O108": [8.63, 8.07, 3.82], "O109": [5.2, 0.76, 3.4], "O110": [9.16, 2.33, 0.44], "O111": [2.15, 3.59, 2.28], "C112": [10.03, 10.27, 1.04]}}, "gap_in_hse06_ev": 4.9, "gap_in_r2scan_ev": 3.96, "levels": [{"charges": "+1/0", "above_valence_edge_in_hse06_ev": 4.4, "below_conduction_edge_in_hse06_ev": 0.5, "above_valence_edge_in_r2scan_ev": 3.47}, {"charges": "0/−1", "above_valence_edge_in_hse06_ev": 3.12, "below_conduction_edge_in_hse06_ev": 1.77, "above_valence_edge_in_r2scan_ev": 2.54}, {"charges": "+1/−1", "above_valence_edge_in_hse06_ev": 3.76, "below_conduction_edge_in_hse06_ev": 1.14, "above_valence_edge_in_r2scan_ev": 3.01}], "vertical_levels": [{"from_charge": "0", "to_charge": "+1", "above_valence_edge_in_hse06_ev": 1.51, "below_conduction_edge_in_hse06_ev": 3.38}, {"from_charge": "0", "to_charge": "−1", "above_valence_edge_in_hse06_ev": 5.47, "below_conduction_edge_in_hse06_ev": -0.57, "notes_on_hse06": ["Here it lies within the conduction band."]}], "u_by_charge_in_hse06_ev": {"0": -1.27}, "states_in_hse06": [{"charge": "+1", "unpaired_electrons": 0, "lowest_of_the_charges_tried_at_fermi_levels": "below 3.76 eV", "formation_energy_in_r2scan_ev": 2.74, "correction_included_in_hse06_ev": 0.04, "bonds_of_the_added_C": "N at 1.29, O at 1.37, N at 1.40 Å", "unpaired_electrons_tried_in_either_method": [0], "starts": {"HSE06": 1, "r²SCAN": 9}, "largest_force_ev_per_angstrom": 0.027, "relaxed_positions_of_atoms_that_moved_over_0.15_angstrom": {"Al2": [1.18, 2.64, 3.32], "Al5": [8.88, 1.07, 5.67], "Al7": [4.56, 2.7, 0.1], "Al9": [10.13, 3.9, 5.1], "Al10": [2.31, 0.21, 0.47], "Al12": [1.62, 9.55, 2.98], "Al13": [9.23, -0.02, 8.44], "Al26": [11.15, 2.37, 7.44], "Al28": [7.14, 9.15, 10.54], "Al29": [8.9, 2.14, 2.04], "Al32": [7.52, 1.58, -0.04], "Al34": [10.83, 2.25, 10.63], "Al42": [3.11, 2.05, 6.48], "Al44": [1.26, 10.05, 8.09], "Al46": [3.55, 4.21, 8.47], "N50": [10.45, 4.18, 6.96], "N51": [2.02, 8.52, 7.25], "N58": [0.51, 0.59, 0.8], "N59": [6.2, 2.45, 9.64], "N61": [-0.07, 8.94, 1.95], "N62": [8.17, 0.08, 9.85], "N63": [1.59, 9.21, 4.73], "O64": [3.88, 1.1, 0.36], "O65": [2.03, 3.38, 7.33], "O67": [7.66, 0.38, 4.48], "O69": [3.93, 10.86, 5.95], "O70": [8.58, 3.87, 2.44], "O71": [9.47, 0.13, 2.17], "O74": [1.55, 0.91, 6.73], "O76": [5.29, 5.05, 9.07], "O81": [9.54, 1.3, 7.26], "O85": [11.3, 1.66, 9.06], "O87": [6.54, 1.57, 6.47], "O89": [9.92, 10.38, 4.94], "O90": [8.18, 9.12, 7.49], "O91": [0.3, 4.7, 3.64], "O92": [4.24, 2.56, 7.82], "O95": [10.59, 2.51, 2.32], "O100": [8.73, 2.73, 5.12], "O103": [8.39, 4.69, 9.48], "O105": [0.48, 2.48, 5.01], "O110": [9.06, 2.34, 0.28], "O111": [2.24, 3.68, 2.39], "C112": [10.48, 10.09, 1.59]}}, {"charge": "0", "unpaired_electrons": 1, "carriers": "on or beside the defect", "formation_energy_in_r2scan_ev": 6.21, "bonds_of_the_added_C": "N at 1.26, N at 1.38 Å", "atoms_with_most_spin": [{"atom": "C112", "spin": 0.61}, {"atom": "N58", "spin": 0.1, "from_the_added_atom_angstrom": 1.3, "bonds": "C at 1.26, Al at 1.83, Al at 2.10 Å"}], "other_minima": [{"uncorrected_energy_over_this_in_hse06_ev": 0.16, "unpaired_electrons": 1}], "unpaired_electrons_tried_in_either_method": [1], "starts": {"HSE06": 2, "r²SCAN": 17}, "largest_force_ev_per_angstrom": 0.032, "relaxed_positions_of_atoms_that_moved_over_0.15_angstrom": {"Al2": [1.13, 2.6, 3.24], "Al5": [8.89, 1.08, 5.74], "Al9": [10.12, 3.87, 5.07], "Al12": [1.6, 9.55, 2.93], "Al13": [9.23, -0.02, 8.46], "Al22": [10.24, 4.35, 2.02], "Al26": [11.13, 2.4, 7.5], "Al29": [8.89, 1.95, 2.04], "Al32": [7.49, 1.62, -0.06], "Al34": [10.84, 2.24, 10.68], "Al42": [3.07, 2.06, 6.48], "Al44": [1.27, 10.08, 8.1], "Al46": [3.53, 4.21, 8.47], "N51": [2.01, 8.53, 7.24], "N58": [0.63, 0.51, 0.7], "N59": [6.19, 2.49, 9.62], "N62": [8.09, 0.11, 9.8], "O65": [1.99, 3.39, 7.31], "O67": [7.6, 0.36, 4.71], "O68": [5.97, 9.24, 5.96], "O69": [3.89, 10.87, 5.96], "O70": [8.63, 3.72, 2.51], "O74": [1.52, 0.93, 6.72], "O76": [5.27, 5.06, 9.08], "O81": [9.53, 1.34, 7.34], "O85": [11.34, 1.69, 9.09], "O90": [8.19, 9.13, 7.48], "O91": [0.29, 4.63, 3.58], "O92": [4.18, 2.56, 7.85], "O95": [10.67, 2.45, 2.09], "O100": [8.7, 2.73, 5.18], "O103": [8.37, 4.71, 9.46], "O105": [0.43, 2.46, 4.91], "O106": [5.33, 10.21, 8.43], "O110": [9.05, 2.32, 0.27], "O111": [2.25, 3.66, 2.37], "C112": [10.65, 9.77, 1.1]}}, {"charge": "−1", "unpaired_electrons": 0, "carriers": "on or beside the defect", "lowest_of_the_charges_tried_at_fermi_levels": "above 3.76 eV", "formation_energy_in_r2scan_ev": 8.75, "correction_included_in_hse06_ev": 0.27, "bonds_of_the_added_C": "N at 1.27, O at 1.42, Al at 2.12 Å", "other_minima": [{"uncorrected_energy_over_this_in_hse06_ev": 0.41, "unpaired_electrons": 0}], "unpaired_electrons_tried_in_either_method": [0, 2], "starts": {"HSE06": 2, "r²SCAN": 26}, "largest_force_ev_per_angstrom": 0.036, "relaxed_positions_of_atoms_that_moved_over_0.15_angstrom": {"Al2": [1.37, 2.39, 2.63], "Al4": [2.99, 9.39, 5.96], "Al10": [2.53, 0.56, 0.48], "Al11": [1.94, 3.79, 0.58], "Al12": [1.65, 9.63, 3.0], "Al13": [9.15, 0.0, 8.39], "Al19": [2.34, 7.47, 8.82], "Al26": [11.04, 2.47, 7.34], "Al27": [5.95, 7.33, 1.83], "Al28": [7.11, 9.06, 10.52], "Al29": [8.98, 2.05, 2.16], "Al30": [1.98, 5.61, 3.6], "Al39": [8.92, 7.53, 2.04], "Al43": [3.0, 7.62, 1.1], "Al44": [1.24, 10.1, 8.14], "Al45": [0.53, 7.23, 1.26], "Al46": [3.6, 4.19, 8.39], "Al47": [5.15, 6.8, 9.48], "N49": [1.86, 7.05, 2.45], "N51": [1.97, 8.5, 7.32], "N52": [4.57, 6.56, 0.88], "N53": [2.95, 9.56, 1.65], "N58": [1.48, 1.94, 0.83], "N61": [-0.53, 8.78, 1.48], "N62": [8.15, 0.0, 9.87], "N63": [1.57, 9.24, 4.76], "O64": [4.22, 1.07, 0.14], "O65": [2.02, 3.38, 7.33], "O71": [9.59, 0.06, 2.48], "O72": [1.79, 1.02, 3.58], "O73": [3.93, 7.93, 5.43], "O76": [5.36, 5.05, 9.08], "O78": [7.46, 7.98, 1.26], "O80": [7.25, 1.6, 1.78], "O82": [5.46, 9.47, 0.65], "O85": [11.24, 1.54, 8.86], "O90": [8.14, 9.08, 7.52], "O92": [4.29, 2.54, 7.85], "O93": [1.64, 7.41, 10.44], "O97": [-0.41, 9.48, 8.3], "O98": [6.59, 7.87, 9.37], "O99": [3.41, 3.73, 10.13], "O102": [2.43, 10.22, 9.47], "O110": [9.25, 2.11, 0.4], "O111": [2.14, 4.0, 2.32], "C112": [10.59, 9.71, 2.15]}}]}